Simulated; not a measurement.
{"formula": "Ca2Hf7O16", "space_group": "R-3", "property": "point defect", "of": {"defect": "Hf on Ca's site"}, "method": {"name": "HSE06 supercell at one k-point, with the atoms held where r²SCAN left them after a search in PBEsol, and corrected for its size", "program": "VASP 6.6.1, with our DFT code for the band gap and the permittivities, and pydefect 0.10.1 for the correction"}, "notes": ["Charges from +2 to 0 were calculated, in a supercell of 75 atoms whose images lie 9.5 Å apart. There, at one mean-value k-point, away from Γ, VASP relaxed eleven defect structures with PBEsol, and then, with r²SCAN, the best at each charge that the defect held. A relaxation stops, often at its first step in the second functional, once it is predicted to gain under 4 meV more in the first or 8 meV in the second, and that gain is counted. One that runs out of steps may have up to 50 meV left. The size correction (after Kumagai and Oba) uses a static permittivity of 18.3 to 18.9 by axis.", "Each charge's spin was chosen at a k-point that splits degenerate levels, and in PBEsol unless another came close there, so a higher one may be the true one. Only the nearest neighbours are listed, so longer bonds may be left out.", "The remaining notes are on the crystal's structure and ground state.", "The gap in r²SCAN is typically 20 to 30% too narrow, by our tests."], "caution": "Some of these results are doubtful; see the notes after them.", "values": {"host_band_gap_eV": 5.98, "stable_charges": null, "transition_levels": [{"charges": "+2/0", "above_valence_band_eV": null, "below_conduction_band_eV": null}]}, "structure": {"cell": {"a": 6.327, "c": 26.355}, "sites": [["Ca", "6c", 0, 0, 0.3333], ["Hf", "3a", 0, 0, 0], ["Hf", "18f", 0.0016, 0.3725, 0.8859], ["O", "6c", 0, 0, 0.238], ["O", "6c", 0, 0, 0.4263], ["O", "18f", 0.0076, 0.2882, 0.9596], ["O", "18f", 0.0135, 0.2876, 0.1361]], "relaxed_in": "r²SCAN", "starting_structure": "a calculated one from the Materials Project"}, "ground_state": {"method": "r²SCAN", "program": "our DFT code", "energy_above_hull_meV_per_atom": 3, "magnetic_order": "none"}, "notes_on_the_results": {"notes": ["VASP then ran HSE06 on two of the defect's structures and on the perfect cell, with the atoms held. Those are the states that were stable in r²SCAN or might become so, with any other spin that lay lowest in PBEsol but that neither of the two could hold, and the hybrid hasn't tested any other charge. The valence-band top is the perfect cell's highest level, moved by r²SCAN's step from its k-point to the true top, and the gap of 6.0 eV is HSE06's by our DFT code. These values leave out spin–orbit coupling, which hardly changes the ground state's gap.", "As the Fermi level rises through the gap, the defect's charge seems to go from +2 to 0. (+2/0) isn't settled: at a charge of +1, the search for a trapped electron found only one that has at most a quarter of its orbital on any one atom, and whose depth this method can't give. Whatever that state's energy, the charges +2 and 0 cross 4.37 eV above the valence-band top and 1.60 eV below the conduction-band bottom. The charge of 0 may not be stable at all, since the state at a charge of +1 may lie lower. No negative state was found to be stable in the gap.", "Counting from the valence-band top, the study from r²SCAN's energies, in the same gap, has (+2/0) unsettled at 4.30 eV. Not all of that study's levels are settled.", "At a charge of +2, it has 7 O at 2.17 to 2.24 Å, where Ca had 8 O at 2.45 to 2.55 Å (of which 1 O is now 3.01 Å away). At a charge of 0, it has 7 O at 2.10 to 2.43 Å, where Ca had 8 O at 2.45 to 2.55 Å (of which 1 O is now 2.74 Å away).", "Where Hf has a partly filled d or f shell, its levels are less sure, since its structures and spins come from semilocal functionals, and a hybrid too can misplace such a shell. No run was made at a negative charge, since the search stops where PBEsol shows no level of the defect's own for more electrons, so such a state isn't ruled out.", "HSE06 often makes so wide a gap too narrow, by a few tenths of an eV or, in the widest, by over 2 eV, so levels may lie further from one edge or both than is given, and one just inside the true gap may be missed."], "on_the_method": {"known_error": "This sort of defect wasn't checked systematically, but donors' levels deeper than 0.1 eV were 0.3 eV from measured ones on average, and anion vacancies' 0.5 eV."}}, "run_times": {"this_property": ["Our DFT code, r²SCAN single point (25 atoms, 32 k-points): 12 s on 4 vCPUs (Intel Xeon 6975P-C).", "Our DFT code, HSE06 single point with band energies (25 atoms, 25 k-points, bands at 2 k-points): 86 s on 16 vCPUs (AMD EPYC).", "Our DFT code, r²SCAN single point with band energies (25 atoms, 81 k-points, bands at 4 k-points): 24 s on 4 vCPUs (Intel Xeon 6975P-C).", "Our DFT code, r²SCAN DFPT Γ-point phonons, permittivity and Born charges with their ground state (25 atoms, 32 k-points, further k-points of its own for the field's response): 3.0 min on 4 vCPUs (AMD EPYC 9R45).", "pydefect, finite-size charge corrections, 14 runs: 2 to 4 s each on 4 vCPUs, summing to 33 s.", "Its runs, timed or not, include those on the perfect crystal, and the semilocal search for the defect's structures."]}}